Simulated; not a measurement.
{"formula": "NiAsS", "space_group": "P2_1/c", "property": "orbital make-up of the electronic states", "method": {"name": "r²SCAN, with Löwdin's projections of the states", "program": "our DFT code", "known_error": "In our tests on 61 crystals, our DFT code and VASP agreed within 0.05 eV on a centre and 1 point on a share nine times in ten, but another choice of orbitals often changes a share by 10 to 60% of itself, and typically moves a centre by 0.1 eV, or by 0.3 for an early metal's d and 0.7 for a metal's p."}, "notes": ["Our DFT code projects the states on free atoms' orbitals, made orthogonal by Löwdin's method, and our own script averages over energy, so counts and shares are approximate.", "A shell's centre is the mean energy of the middle 80% of its filled states, over all its element's atoms, and its marks are the means around their 10% and 90% points. Its count includes its share of the bonds, so a formally empty shell has one too.", "Energies are from the Fermi level, and states are counted down to −12 eV, or −17 for As 4s, As 4p and S 3p. A shell may have gaps between its marks, so its centre is a mean and needn't be a level. Weight in a distant band can pull a mark far out, and the centre too.", "Densities of states are of both spins, and are converged to about 5%, except beside narrow peaks and in dips. Those at the Fermi level are averaged over about 0.1 eV, so beside a steep edge they take in its tail.", "The rest of the states lies in shells that aren't named, such as most elements' outer s, or in no orbital, as between the atoms. Most metals' empty p shells aren't projected on, so their neighbours' counts and shares take in part of that weight."], "caution": "The crystal's structure or ground state is in some doubt; see the notes after the results.", "structure": {"cell": {"a": 5.848, "b": 5.664, "c": 5.888, "beta": 104.41}, "sites": [["Ni", "4e", 0.2401, 0.0058, 0.2417], ["As", "4e", 0.3534, 0.6228, 0.1438], ["S", "4e", 0.1507, 0.1205, 0.8429]], "relaxed_in": "r²SCAN", "starting_structure": "a calculated one from the Alexandria database"}, "values": {"filled_shells": {"Ni 3d": {"electrons_per_atom": 8.7, "centre_eV": -2.78, "lower_mark_eV": -4.7, "upper_mark_eV": -1.5}, "As 4s": {"electrons_per_atom": 1.8, "centre_eV": -11.33, "lower_mark_eV": -14.9, "upper_mark_eV": -5.1}, "As 4p": {"electrons_per_atom": 3.3, "centre_eV": -4.33, "lower_mark_eV": -8.9, "upper_mark_eV": -1.6}, "S 3p": {"electrons_per_atom": 4.5, "centre_eV": -4.75, "lower_mark_eV": -7.6, "upper_mark_eV": -1.7}}, "states_at_the_fermi_level_per_eV_per_atom": 0.37, "mean_states_per_eV_per_atom_in_ranges_from_the_fermi_level": {"−1.5 to 0 eV": 0.31, "−0.3 to 0 eV": 0.4, "0 to 0.3 eV": 0.48, "0 to 1.5 eV": 0.48}, "shares_at_the_fermi_level_percent": {"Ni 3d": 51, "S 3p": 20, "As 4p": 17, "As 4s": 7, "the rest": 5}, "states_at_the_fermi_level_per_eV_per_atom_of_its_element": {"Ni 3d": 0.56, "As 4s": 0.073, "As 4p": 0.19, "S 3p": 0.23}}, "ground_state": {"method": "r²SCAN", "program": "our DFT code", "energy_above_hull_meV_per_atom": 9, "magnetic_order": "antiferromagnetic", "kind_of_order_is_decided_in_this_method": false}, "notes_on_the_results": {"notes": ["Within 1.5 eV of the Fermi level the density of states, per eV and atom and averaged over about 0.1 eV, is highest (0.65) at +1.40 eV. Within 1.5 eV of the Fermi level it is lowest (0.10) at −1.00 eV.", "The remaining notes are on the crystal's structure and ground state.", "The crystal lies 9 meV per atom above another structure of this formula, a measured one (COD 9012258) in space group P2_13.", "The magnetic order is undecided, since the lowest states are too close to rank with confidence. DFT often gives a metal weak moments that the real one lacks, so this one's may not be real."]}, "run_times": {"this_property": ["Our DFT code, r²SCAN single point with density of states (12 atoms, 294 k-points, 12×12×12 k-mesh for the density of states, spin-polarised): 3.0 min on 16 vCPUs (AMD EPYC)."]}}